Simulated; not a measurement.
{"formula": "Bi2ZnPdO6", "space_group": "R3", "property": "relaxed structure and formation energy", "method": {"name": "r²SCAN", "program": "dft", "known_error": "On oxides and halides in our tests, it missed measured formation enthalpies by 0.07 eV per atom and volumes by 1% on average. Its competing phases and elements may have used one too. Put on one zero, their energies agreed within 0.13 meV per atom in nine of ten, but about one magnetic run in fifty ended in another state."}, "notes": ["A learned potential took the relaxation's first steps, and DFT finished it. No distortion of lower symmetry was looked for, except any that an order of spins or orbitals brings, so the crystal may be unstable against one.", "The values with spin–orbit coupling rest on a further run, with no atom moved. All the others leave it out. In our tests on four compounds of Pb, formation energies lay 0.12 eV per atom below measured enthalpies on average without the coupling, and 0.03 below with it.", "The hull is built from a list of measured and predicted phases of these elements, in the same method. Most of those were relaxed by a learned potential and then loosely by DFT, which in a few left the potential's cell as it was.", "In our tests the cohesive energies of 22 transition metals missed by 0.4 eV per atom on average, and a compound carries its elements' errors in proportion.", "Without spin–orbit coupling, which lowers free atoms of Tl, Pb, Bi and Po, the cohesive energy is too high.", "A label such as Bi1 counts that element's sites, in the structure's order.", "Our list of phases has no other structure of this formula, so none was compared.", "The gap of an oxide of Zn, Cd, In or tetravalent Sn in r²SCAN is often half the real one."], "structure": {"cell": {"a": 5.636, "c": 13.799}, "sites": [["Bi", "3a", 0, 0, 0], ["Bi", "3a", 0, 0, 0.4944], ["Zn", "3a", 0, 0, 0.226], ["Pd", "3a", 0, 0, 0.7133], ["O", "9b", 0.0989, 0.3493, 0.7865], ["O", "9b", 0.103, 0.7406, 0.2877]], "relaxed_in": "r²SCAN", "before_relaxation": {"source": "a calculated one from the Alexandria database", "space_group": "R3", "cell": {"a": 5.705, "c": 14.053}, "sites": [["Bi", "3a", 0, 0, 0], ["Bi", "3a", 0, 0, 0.4942], ["Zn", "3a", 0, 0, 0.2259], ["Pd", "3a", 0, 0, 0.7123], ["O", "9b", 0.0914, 0.3494, 0.7854], ["O", "9b", 0.0946, 0.7313, 0.2862]]}}, "values": {"formation_energy_eV_per_atom": -1.102, "energy_above_hull_meV_per_atom": 40, "cohesive_energy_eV_per_atom": 3.82, "band_gap_eV": 0.92, "gap_is_direct": false, "least_direct_gap_eV": 0.98, "density_g_per_cm3": 9.0, "volume_Å3_per_atom": 12.65, "magnetic_order": "none", "formation_energy_with_spin_orbit_eV_per_atom": -1.011, "band_gap_with_spin_orbit_eV": 0.9, "least_direct_gap_with_spin_orbit_eV": 0.95, "dimensions_of_bonding": 3, "is_polar": true, "nearest_neighbours_Å": {"Pd–O": 2.01, "Zn–O": 2.01, "Bi–O": 2.31}, "neighbours": {"Bi1": "6 O (3 at 2.31 and 3 at 2.46 Å)", "Bi2": "6 O (3 at 2.34 and 3 at 2.46 Å)", "Zn": "6 O (3 at 2.01 and 3 at 2.17 Å) [ZnO₆ octahedron, angles 80 to 103°]", "Pd": "6 O (3 at 2.01 and 3 at 2.03 Å) [PdO₆ octahedron, angles 84 to 97°]", "O1": "1 Pd at 2.03 Å, 1 Zn at 2.17 Å and 2 Bi at 2.31 and 2.46 Å", "O2": "1 Pd at 2.01 Å, 1 Zn at 2.01 Å (Pd–O–Zn 151°) and 2 Bi at 2.34 and 2.46 Å"}, "shortest_distances_of_other_pairs_Å": {"Bi–Pd": 3.02, "Bi–Zn": 3.12, "Zn–Pd": 3.89, "Bi–Bi": 3.94}, "lowest_mixture_of_other_formulas": [{"formula": "Bi3Pd3O11", "space_group": "Pn-3", "share_of_atoms": 0.464, "formation_energy_eV_per_atom": -0.884, "structure_is_by_analogy": true}, {"formula": "Bi2O3", "space_group": "P2_1/c", "share_of_atoms": 0.273, "formation_energy_eV_per_atom": -1.284, "structure_is_from": "the Materials Project"}, {"formula": "ZnO", "space_group": "P6_3mc", "share_of_atoms": 0.2, "formation_energy_eV_per_atom": -1.636, "structure_is_from": "the Materials Project"}, {"formula": "BiPd2O4", "space_group": "P-1", "share_of_atoms": 0.064, "formation_energy_eV_per_atom": -0.861, "structure_is_from": "the Materials Project"}], "energy_above_that_mixture_meV_per_atom": 40}, "notes_on_the_results": {"notes": ["Through its 6 O, Bi1 shares a face with 1 Zn, edges with 3 Pd, and corners with 6 Bi (Bi–O–Bi 112 to 114°) and 3 Zn. Through its 6 O, Bi2 shares a face with 1 Pd, edges with 3 Zn, and corners with 6 Bi (Bi–O–Bi 112 to 114°) and 3 Pd. Through its 6 O, Zn shares a face with 1 Bi, edges with 3 Bi, and corners with 3 Bi and 6 Pd. Through its 6 O, Pd shares a face with 1 Bi, edges with 3 Bi, and corners with 3 Bi and 6 Zn.", "The formation energy is relative to rhombohedral Bi, hcp Zn, fcc Pd (ferromagnetic in r²SCAN, unlike the real metal; the moments lower that metal by about 10 meV per Pd atom) and O₂ molecules.", "No moments survive from a start with parallel spins.", "The band gap is indirect, from the zone-boundary point k = (0, 0, 1.5) to the zone-boundary point k = (0, 0.5, 1). The least direct gap lies at the zone-boundary point k = (0, 0.5, 1). Here k is in the reciprocal axes of the conventional cell."]}, "run_times": {"relaxation_and_ground_state": ["The learned potential PET-MAD, first guess at the structure, which DFT may not use (10 atoms): 10 s on 4 vCPUs (Intel Xeon).", "r²SCAN single point, 3 runs (10 atoms): from 8 s (4×4×4 k-mesh) to 14 s (7×7×7 k-mesh) on 4 vCPUs (AMD EPYC), summing to 34 s.", "r²SCAN relaxation (10 atoms, 5×5×5 k-mesh, 5 steps): 17 s on 4 vCPUs (AMD EPYC).", "r²SCAN single point with band energies, 2 runs (10 atoms, 4×4×4 k-mesh): 11 s (bands at 31 k-points) and 17 s (bands at 90 k-points) on 4 vCPUs (AMD EPYC).", "r²SCAN+SOC single point with band energies (10 atoms, 4×4×4 k-mesh, bands at 9 k-points): 20 s on 4 vCPUs (AMD EPYC).", "Together these used 7.3 vCPU-minutes."]}}